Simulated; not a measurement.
{"formula": "Zr4Cr4MnFe3", "space_group": "Amm2", "property": "electric field gradients and quadrupole couplings", "method": {"name": "r²SCAN", "program": "dft", "known_error": "In our tests on 74 crystals, none a known magnet or with a U, 83 quadrupole couplings lay typically 10% from the measured ones, but small ones can be far off, and in four salts with nearly degenerate d orbitals Fe's Mössbauer splittings were mostly 1.6 to 3 times too large."}, "notes": ["The gradients are for atoms at rest. Vzz is the tensor's principal value of largest size. A coupling is the size of eQVzz/h, for the isotope's tabulated quadrupole moment Q (Stone, IAEA, INDC(NDS)-0833, 2021). A site's number counts its element's sites in the structure's order.", "The remaining notes are on the crystal's structure and ground state.", "r²SCAN puts the magnetic metals Cr, Fe and Co too low in energy beside many of their compounds, so one that has been made can seem unstable, most of all where that element is among its competing phases.", "r²SCAN can give a metal moments that are too large, or that the real one lacks, and can choose the wrong order.", "r²SCAN's large moments on Cr made several metals' volumes over 5% too large in our tests."], "caution": "The crystal's structure or ground state is in some doubt; see the notes after the results.", "structure": {"cell": {"a": 8.372, "b": 5.079, "c": 8.912}, "sites": [["Zr", "4c", 0.1912, 0, 0], ["Zr", "4c", 0.3192, 0, 0.3316], ["Cr", "4c", 0.2533, 0, 0.6631], ["Cr", "4d", 0, 0.242, 0.259], ["Mn", "2b", 0.5, 0, 0.8354], ["Fe", "2a", 0, 0, 0.5054], ["Fe", "4e", 0.5, 0.2429, 0.0806]], "relaxed_in": "r²SCAN", "starting_structure": "a calculated one, made by putting other elements into a structure from the Materials Project or the Crystallography Open Database and relaxing it with the learned potential PET-OMat"}, "values": {"sites": {"Zr1": {"Vzz_1e21_V_per_m2": 1.82, "asymmetry": 0.66, "isotope": "91Zr", "quadrupole_coupling_size_MHz": 7.74, "highest_NQR_line_MHz": 2.17}, "Zr2": {"Vzz_1e21_V_per_m2": -1.51, "asymmetry": 0.43, "isotope": "91Zr", "quadrupole_coupling_size_MHz": 6.41, "highest_NQR_line_MHz": 1.86}, "Cr1": {"Vzz_1e21_V_per_m2": -2.74, "asymmetry": 0.16, "isotope": "53Cr", "quadrupole_coupling_size_MHz": 9.93, "highest_NQR_line_MHz": 4.99}, "Cr2": {"Vzz_1e21_V_per_m2": 1.89, "asymmetry": 0.49, "isotope": "53Cr", "quadrupole_coupling_size_MHz": 6.86, "highest_NQR_line_MHz": 3.56}, "Mn": {"Vzz_1e21_V_per_m2": -2.73, "asymmetry": 0.19, "Vzz_axis": "along c", "isotope": "55Mn", "quadrupole_coupling_size_MHz": 21.8, "highest_NQR_line_MHz": 6.5}, "Fe1": {"Vzz_1e21_V_per_m2": -1.76, "asymmetry": 0.37}, "Fe2": {"Vzz_1e21_V_per_m2": -3.16, "asymmetry": 0.37}}}, "ground_state": {"method": "r²SCAN", "program": "dft", "energy_above_hull_meV_per_atom": 110, "magnetic_order": "ferrimagnetic"}, "notes_on_the_results": {"notes": ["By Löwdin's projections, Mn's d orbitals hold 5.74 electrons, and dxy + dx²−y² − (dxz + dyz)/2 − dz² is −0.04, with z along the axis of Vzz. These counts move charge from anions to cations, so they compare only between sites with like neighbours, and to about 0.03 electron. A positive imbalance makes Vzz more positive, but uneven p orbitals, which aren't counted, often outweigh it.", "At Zr1, Zr2, Cr1, Cr2, Fe1 and Fe2, a coarser mesh of k-points may change the gradient by up to a quarter, or by 0.04 × 10²¹ V/m² where it is small.", "The gradients are those of the magnetic state, whose order, uneven filling of the orbitals or slight distortion can give a site a gradient or an asymmetry that the structure's symmetry forbids. Where it makes a site's atoms differ, the largest is given. Vzz runs from −1.38 to +1.89 at Cr2 and from −3.16 to −2.48 at Fe2. An NQR line leaves out the hyperfine field of that order, which would split it.", "The remaining notes are on the crystal's structure and ground state.", "In its magnetic order, a distortion strains the crystal by up to 0.7% and shifts atoms by up to 0.08 Å, which is averaged out in the structure that is given."]}, "run_times": {"this_property": ["r²SCAN single point with electric field gradients, 2 runs (12 atoms, spin-polarised): 2.3 min (480 k-points) and 4.0 min (1,024 k-points) on 16 vCPUs (AMD EPYC).", "r²SCAN single point (12 atoms, 480 k-points, spin-polarised): 2.5 min on 16 vCPUs (AMD EPYC).", "Together these used 2.3 vCPU-hours."]}}